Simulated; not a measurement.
{"formula": "Ba5CrN5", "space_group": "C2/m", "property": "phonon spectrum", "method": {"name": "harmonic phonons by finite displacements in r²SCAN+rVV10", "program": "The DFT code for the forces and phonopy 4.13 for the interpolation, with our own scripts for the force constants and sums", "known_error": "In our tests of r²SCAN on insulators without moments, the highest optical frequency at Γ, without any longitudinal shift, was typically 1.3% from the measured one (91 crystals) and the entropy at 298 K 1.2% (62), with nine in ten within about 6 and 4%, but one soft polar mode was 30% too low."}, "notes": ["The force constants are from frozen waves at 6 distinct wavevectors, on a superlattice that is at least 15 Å across.", "The k-mesh stands for a supercell 42 Å across, and not the 48 or more that we aim at in a metal, to keep within our limits on one calculation's memory and time. The softest waves were calculated again with more k-points.", "The band gap in r²SCAN+rVV10 is too small for Born charges, so the LO–TO splitting is left out near Γ, and the top of each band of modes may be too low. So may the highest frequency, and any gap between the bands may be too wide or not be real.", "The sums over the modes are given whether or not the crystal survives to each temperature, and leave out anharmonicity and thermal expansion.", "An instability between the calculated wavevectors could be missed, as could a weak one to a uniform strain.", "The Debye temperature is that of a Debye spectrum with the same mean frequency, and can lie far from the usual one, which rests on the sound waves.", "The dispersion's lines are in the reciprocal axes of the conventional cell, and run from Γ up to the wave that doubles the primitive cell. A point with * is interpolated, which is least sure for the lowest branches, and can make a real mode imaginary. Without the LO–TO splitting, its longitudinal modes may be too low at ζ = 0, and any interpolated point is less sure.", "Wavevectors q are in the reciprocal axes of the conventional cell."], "caution": "Some of these results are doubtful; see the notes after them.", "values": {"has_imaginary_modes": false, "highest_frequency_cm-1": 847, "optical_frequencies_at_gamma_cm-1": [67, 69, 70, 72, 73, 73, 76, 81, 82, 83, 84, 90, 91, 96, 100, 100, 102, 103, 108, 113, 116, 121, 123, 128, 128, 134, 143, 159, 161, 169, 179, 180, 192, 199, 207, 222, 231, 231, 246, 252, 270, 272, 274, 321, 347, 386, 391, 423, 430, 431, 439, 442, 445, 466, 480, 730, 733, 741, 748, 757, 766, 842, 844], "frequencies_at_zone_boundary_cm-1": {"q = (0, 0, 1/2)": [16, 26, 44, 58, 59, 67, 69, 74, 77, 77, 81, 82, 84, 88, 89, 91, 92, 94, 101, 103, 106, 111, 113, 114, 120, 123, 128, 129, 134, 139, 161, 167, 170, 177, 179, 189, 198, 214, 226, 229, 231, 246, 260, 273, 277, 300, 334, 340, 385, 391, 423, 431, 433, 439, 442, 443, 466, 480, 730, 735, 741, 745, 758, 775, 842, 844], "q = (1/2, 1/2, 1/2)": [34, 46, 50, 55, 66, 68, 70, 71, 73, 78, 81, 81, 84, 88, 89, 92, 93, 94, 102, 103, 106, 110, 111, 112, 121, 123, 127, 131, 135, 139, 169, 170, 171, 177, 181, 195, 197, 215, 236, 237, 238, 247, 252, 266, 273, 285, 343, 350, 400, 400, 409, 411, 431, 439, 450, 454, 456, 468, 730, 741, 748, 755, 761, 772, 843, 844], "q = (1, 0, 1/2)": [35, 55, 61, 63, 64, 66, 69, 70, 74, 82, 84, 84, 90, 91, 94, 94, 97, 97, 99, 100, 102, 102, 106, 112, 120, 126, 129, 131, 136, 140, 164, 170, 175, 188, 189, 190, 197, 209, 216, 227, 243, 262, 263, 266, 278, 292, 332, 353, 391, 402, 406, 421, 424, 437, 443, 453, 461, 468, 716, 739, 741, 756, 775, 782, 842, 847], "q = (1/2, 1/2, 0)": [40, 42, 48, 51, 67, 72, 72, 76, 76, 77, 80, 82, 83, 89, 91, 96, 98, 98, 100, 102, 104, 106, 107, 113, 116, 118, 127, 130, 140, 145, 170, 170, 171, 178, 188, 192, 203, 210, 234, 237, 241, 245, 253, 262, 273, 285, 340, 344, 399, 400, 411, 412, 432, 439, 450, 453, 456, 470, 730, 740, 748, 759, 760, 769, 843, 844], "q = (1, 0, 0)": [43, 53, 55, 63, 63, 67, 73, 73, 76, 83, 86, 86, 86, 87, 88, 90, 96, 98, 100, 100, 102, 103, 111, 111, 116, 120, 127, 136, 140, 143, 161, 171, 176, 180, 189, 195, 203, 216, 225, 226, 243, 262, 263, 268, 271, 280, 340, 353, 391, 401, 402, 421, 426, 437, 443, 452, 463, 467, 716, 738, 745, 751, 780, 782, 841, 847]}, "dispersion_cm-1": {"(ζ, 0, 0)": {"ζ = 0": [0, 0, 0, 67, 69, 70, 72, 73, 73, 76, 81, 82, 83, 84, 90, 91, 96, 100, 100, 102, 103, 108, 113, 116, 121, 123, 128, 128, 134, 143, 159, 161, 169, 179, 179, 192, 199, 207, 222, 231, 231, 246, 252, 270, 272, 274, 321, 347, 386, 391, 423, 430, 431, 439, 442, 445, 466, 480, 730, 733, 741, 748, 757, 766, 842, 844], "ζ = 1/2*": [35, 39, 58, 62, 63, 67, 67, 72, 74, 80, 80, 84, 87, 87, 92, 96, 96, 98, 99, 104, 105, 105, 105, 114, 119, 120, 126, 133, 136, 144, 165, 167, 174, 185, 190, 190, 199, 220, 232, 232, 241, 255, 256, 262, 267, 282, 338, 345, 394, 406, 410, 412, 424, 442, 444, 455, 460, 471, 728, 738, 742, 761, 764, 772, 843, 844], "ζ = 1": [43, 53, 55, 63, 63, 67, 73, 73, 76, 83, 86, 86, 86, 87, 88, 90, 96, 98, 100, 100, 102, 103, 111, 111, 116, 120, 127, 136, 140, 143, 161, 171, 176, 180, 189, 195, 203, 216, 225, 226, 243, 262, 263, 268, 271, 280, 340, 353, 391, 401, 402, 421, 426, 437, 443, 452, 463, 467, 716, 738, 745, 751, 780, 782, 841, 847]}, "(0, ζ, 0)": {"ζ = 0": [0, 0, 0, 67, 69, 70, 72, 73, 73, 76, 81, 82, 83, 84, 90, 91, 96, 100, 100, 102, 103, 108, 113, 116, 121, 123, 128, 128, 134, 143, 159, 161, 169, 179, 179, 192, 199, 207, 222, 231, 231, 246, 252, 270, 272, 274, 321, 347, 386, 391, 423, 430, 431, 439, 442, 445, 466, 480, 730, 733, 741, 748, 757, 766, 842, 844], "ζ = 1/2*": [19, 33, 53, 61, 65, 72, 73, 74, 76, 79, 79, 83, 83, 85, 90, 92, 95, 96, 100, 101, 106, 110, 111, 113, 116, 118, 129, 135, 137, 144, 159, 168, 173, 180, 190, 194, 202, 202, 222, 225, 244, 245, 266, 269, 273, 275, 329, 351, 391, 394, 410, 430, 432, 434, 446, 450, 456, 476, 724, 739, 747, 756, 759, 769, 841, 846], "ζ = 1": [43, 53, 55, 63, 63, 67, 73, 73, 76, 83, 86, 86, 86, 87, 88, 90, 96, 98, 100, 100, 102, 103, 111, 111, 116, 120, 127, 136, 140, 143, 161, 171, 176, 180, 189, 195, 203, 216, 225, 226, 243, 262, 263, 268, 271, 280, 340, 353, 391, 401, 402, 421, 426, 437, 443, 452, 463, 467, 716, 738, 745, 751, 780, 782, 841, 847]}, "(0, 0, ζ)": {"ζ = 0": [0, 0, 0, 67, 69, 70, 72, 73, 73, 76, 81, 82, 83, 84, 90, 91, 96, 100, 100, 102, 103, 108, 113, 116, 121, 123, 128, 128, 134, 143, 159, 161, 169, 179, 179, 192, 199, 207, 222, 231, 231, 246, 252, 270, 272, 274, 321, 347, 386, 391, 423, 430, 431, 439, 442, 445, 466, 480, 730, 733, 741, 748, 757, 766, 842, 844], "ζ = 1/4*": [10, 17, 29, 63, 64, 68, 70, 73, 75, 77, 80, 83, 85, 87, 90, 91, 93, 96, 102, 104, 104, 109, 112, 117, 120, 122, 128, 128, 134, 141, 160, 164, 170, 178, 179, 190, 198, 220, 221, 227, 232, 246, 258, 261, 274, 292, 328, 344, 385, 391, 423, 431, 432, 439, 442, 444, 466, 480, 730, 734, 741, 747, 757, 770, 842, 844], "ζ = 1/2": [16, 26, 44, 58, 59, 67, 69, 74, 77, 77, 81, 82, 84, 88, 89, 91, 92, 94, 101, 103, 106, 111, 113, 114, 120, 123, 128, 129, 134, 139, 161, 167, 170, 177, 179, 189, 198, 214, 226, 229, 231, 246, 260, 273, 277, 300, 334, 340, 385, 391, 423, 431, 433, 439, 442, 443, 466, 480, 730, 735, 741, 745, 758, 775, 842, 844]}}, "density_of_states": {"bin_width_cm-1": 50, "percent_of_modes": [3, 24, 18, 10, 8, 6, 3, 3, 9, 4, 0, 0, 0, 0, 5, 4, 3]}, "mean_frequency_cm-1": 264, "mean_frequency_by_element_cm-1": {"Ba": 97, "Cr": 414, "N": 401}, "debye_temperature_of_the_mean_frequency_K": 507, "widest_gap_cm-1": 236, "branch_groups": [{"branches": 30, "range_cm-1": [0, 145], "kinetic_energy_percent": {"Ba": 96}}, {"branches": 16, "range_cm-1": [159, 300], "kinetic_energy_percent": {"N": 78, "Cr": 15}}, {"branches": 2, "range_cm-1": [321, 353], "kinetic_energy_percent": {"N": 95}}, {"branches": 10, "range_cm-1": [385, 480], "kinetic_energy_percent": {"N": 88, "Cr": 11}}, {"branches": 6, "range_cm-1": [716, 783], "kinetic_energy_percent": {"N": 68, "Cr": 32}}, {"branches": 2, "range_cm-1": [841, 847], "kinetic_energy_percent": {"N": 100}}], "zero_point_energy_meV_per_atom": 49.1, "vibrational_free_energy_meV_per_atom": {"50 K": 48, "100 K": 44, "200 K": 27, "298 K": 0, "600 K": -120, "1000 K": -337}, "vibrational_entropy_J_per_K_mol_atoms": {"50 K": 4.1, "100 K": 11.1, "200 K": 22.0, "298 K": 29.9, "600 K": 45.7, "1000 K": 58.0}, "isochoric_heat_capacity_J_per_K_mol_atoms": {"50 K": 7.2, "100 K": 13.0, "200 K": 18.5, "298 K": 21.0, "600 K": 23.7, "1000 K": 24.4}, "isochoric_specific_heat_at_298_K_J_per_g_K": 0.285, "mean_on_site_force_constant_N_per_m": {"Ba": 89, "Cr": 721, "N": 171}, "rms_displacement_along_one_axis_at_298_K_Å": {"Ba": 0.101, "Cr": 0.085, "N": 0.111}, "rms_displacement_along_one_axis_at_0_K_Å": {"Ba": 0.039, "Cr": 0.038, "N": 0.065}, "rms_displacement_by_axis_at_298_K_Å": {"Ba": {"a": 0.096, "b": 0.101, "c": 0.105}, "Cr": {"a": 0.076, "b": 0.075, "c": 0.098}, "N": {"a": 0.103, "b": 0.111, "c": 0.118}}}, "structure": {"cell": {"a": 10.524, "b": 11.676, "c": 9.368, "beta": 111.1}, "sites": [["Ba", "4i", 0.0758, 0, 0.2019], ["Ba", "4i", 0.3363, 0, 0.0065], ["Ba", "4i", 0.3873, 0, 0.6157], ["Ba", "8j", 0.1705, 0.2647, 0.7562], ["Cr", "4g", 0, 0.2424, 0], ["N", "4i", 0.3496, 0, 0.3111], ["N", "8j", 0.0589, 0.3281, 0.1622], ["N", "8j", 0.1299, 0.1535, 0.9922]], "relaxed_in": "r²SCAN+rVV10", "starting_structure": "a calculated one from the Materials Project"}, "ground_state": {"method": "r²SCAN+rVV10", "program": "dft", "energy_above_hull_meV_per_atom": 0, "magnetic_order": "none"}, "notes_on_the_results": {"notes": ["With so small a gap the electrons are smeared by 0.15 eV, as a metal's are, which can put some of them across it.", "The zone's boundary is listed only where a wave doubles the cell. The softest mode there has 83% of its kinetic energy on Ba, and moves the atoms mostly along b.", "The remaining notes are on the crystal's structure and ground state.", "In r²SCAN+rVV10, a gap as narrow as this crystal's is often half the real one, or less."]}, "run_times": {"this_property": ["r²SCAN+rVV10 single point, 182 runs: from 21 s (22 atoms, 128 k-points) to 7.4 min (44 atoms, 144 k-points) on 16 vCPUs, summing to 4.8 h.", "phonopy, phonon spectrum and thermal properties from given force constants (22 atoms): 3 s on 4 vCPUs (AMD EPYC).", "phonopy, phonon density of states from given force constants (22 atoms): 3 s on 4 vCPUs (AMD EPYC).", "phonopy, phonon dispersion from given force constants (22 atoms): 2 s on 4 vCPUs (AMD EPYC).", "Together these used 76 vCPU-hours."]}}